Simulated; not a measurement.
{"material": "amorphous SiO₂/largely crystalline HfO₂ with an oxide layer of Eu", "family": "dipole layers between amorphous silica and largely crystalline hafnia", "design": {"dopant": "Eu", "codopant": null, "share": 50}, "added_cations_1e14_per_cm2": {"Eu": 7.26}, "method": "Learned potentials made this structure. NEP89 quenched the two films, and PET-MAD relaxed them, and then, with every mass set to 25 u, melted the middle of the stack at 5000 K, held it at 3200 K for 4.5 ps, cooled it to 1400 K in 9 ps and then to 100 K, and relaxed it. r²SCAN in VASP at 420 eV (PAW, Γ point, dipole correction) then relaxed it for up to 12 steps, towards 0.12 eV/Å. Atoms tagged 0 stayed where the potentials put them, and those tagged 2 moved as one body. A threshold shift is the vacuum step of a blank, which is the same stack with a layer of HfO₂, less this stack's. The learned potential is poor for open 4f shells, so it melted Y in place of Eu, and only the DFT relaxation tells the two apart. There Eu is trivalent, with its 4f electrons held in the core, so their levels are left out of the gap. Our DFT code has no PAW file of Eu, Gd or Yb with 4f in the core, so VASP calculated these cells. The undoped ones are our DFT code's.", "check_against_measurements": "This method missed its check: for six elements, differences between mean shifts were 0.32 V off, where 0.25 was allowed and predicting no change gives 0.44. That supports a large change's direction, and not its size. The other quantities are unchecked. No measured shift was compared for Eu.", "limits": "There is no silicon channel, gate metal or fixed charge, and the layer was put at the interface by hand. The potentials have no explicit long-range electrostatics. PET-MAD's energies favour large dipoles more than r²SCAN's do, so it probably exaggerates differences between layers. The slab's free faces can set its gap. The melt's height is fixed by an assumed volume for each oxide, which the added thickness mostly repeats.", "note": "This is one small glass. Its step scatters from glass to glass by 0.6 to 1.2 V, depending on the layer, so only the mean of many is a prediction. A state's shares are of its weight inside VASP's PAW spheres, and another division would give other shares.", "zero_of_the_shifts": "The blank only adds HfO₂ to HfO₂, which should shift nothing, yet its vacuum step lies 0.26 ± 0.05 V from that of the stack with no layer, for an unknown cause. So the zero of these shifts is unsure by about that much, and those from the blank were mostly more negative than the measured ones.", "threshold_shift_of_all_cells_V": {"mean": -0.406, "standard_error": 0.071, "cells": 128, "mean_from_the_stack_with_no_layer": -0.141}, "r2SCAN": {"vacuum_step_hafnia_less_silica_eV": -1.67, "slab_gap_eV": 4.33, "highest_filled_state_shares": {"Si": 0.01, "O": 0.94, "Hf": 0.0, "Eu": 0.05}, "lowest_empty_state_shares": {"Si": 0.01, "O": 0.16, "Hf": 0.12, "Eu": 0.72}, "threshold_shift_V": 0.19, "largest_force_left_eV_per_angstrom": 0.359, "dopants": {"Eu": {"effective_coordination_number": 5.17, "oxygen_bond_angstrom": 2.272, "share_of_its_oxygens_on_Si": 0.52, "share_of_its_oxygens_on_Hf": 0.52}}, "Si_O_Si_bridges": 41, "oxygens_on_one_Si": 14, "O_O_bonds": 0}, "structure_from_the_learned_potentials": {"cell_angstrom": [10.5, 10.5, 29.0], "elements": "Si O Si O O O O O O Si O O Si O O O Si O O O Si O O O Si O O O O O Si O Si Si Si Si Si Si O O O O O Si Si O O O Si O O Si O Si Si O O Si O Si O O O O Si O O O O O Si O O Hf O O O O O O O O Hf Hf O Hf O O Hf O O O O O O O O O Hf Hf Hf Hf Hf Hf Hf O Hf O O O O O Hf Hf Hf Hf O O O Hf O O O Hf O O O Hf O O O O O Hf Hf O O O O Hf O Hf O O O O Eu O O O Eu O O Eu O Eu Eu O O Eu O Eu O Eu", "tags": "00101001100001000111111100000101000011100011011011010110011001000110111021122122111211212121211222121211122111121121221122221122221212211212122111111111111111111111", "positions_angstrom": [[4.132, 8.754, 5.864], [2.688, 8.373, 5.162], [9.279, 0.777, 13.354], [7.721, 10.191, 6.225], [9.366, 9.737, 13.848], [3.812, 10.216, 6.471], [1.936, 1.716, 5.982], [4.108, 2.785, 10.147], [4.432, 1.393, 15.322], [5.612, 3.394, 6.575], [0.353, 2.418, 8.072], [10.269, 0.332, 6.578], [8.254, 7.881, 8.399], [9.249, 3.089, 10.196], [8.756, 3.938, 7.834], [3.432, 5.638, 8.282], [9.342, 2.672, 8.665], [1.851, 1.736, 10.709], [2.034, 9.012, 11.209], [6.527, 2.539, 10.856], [3.613, 9.064, 10.763], [5.652, 4.974, 10.372], [8.37, 3.304, 12.65], [1.611, 6.634, 10.253], [0.407, 1.832, 6.533], [3.043, 1.366, 8.251], [9.001, 9.326, 8.382], [4.945, 4.82, 6.152], [0.233, 7.231, 5.483], [10.153, 7.765, 11.723], [9.237, 6.753, 5.922], [3.727, 7.908, 9.532], [8.638, 3.799, 6.207], [2.546, 6.866, 8.907], [3.883, 5.871, 6.727], [1.753, 7.31, 6.009], [1.25, 7.638, 11.566], [7.068, 2.35, 12.371], [3.895, 0.088, 10.3], [9.83, 2.774, 5.706], [2.514, 5.866, 5.832], [5.71, 3.415, 8.18], [0.467, 3.684, 12.001], [1.182, 2.2, 12.115], [7.04, 8.724, 6.006], [2.156, 9.709, 14.595], [10.423, 1.152, 12.294], [8.46, 1.379, 8.187], [5.538, 3.479, 9.85], [7.741, 0.875, 12.74], [4.424, 7.41, 6.752], [8.951, 6.863, 12.392], [5.634, 8.903, 5.201], [2.049, 8.079, 14.519], [9.434, 3.918, 11.573], [9.16, 6.843, 7.545], [8.917, 5.226, 5.494], [3.204, 1.492, 9.854], [7.824, 7.378, 9.81], [3.354, 1.25, 6.683], [6.888, 8.104, 7.527], [9.078, 5.475, 11.566], [7.098, 3.296, 5.91], [4.581, 2.198, 6.171], [8.854, 0.055, 7.337], [2.135, 2.314, 13.38], [6.011, 2.647, 13.558], [1.863, 7.658, 7.629], [0.854, 7.877, 15.641], [4.73, 8.544, 11.776], [5.586, 2.541, 15.138], [8.114, 7.74, 5.259], [9.224, 1.451, 23.784], [6.719, 1.508, 18.49], [8.113, 4.971, 20.081], [6.414, 1.449, 23.834], [9.224, 4.954, 23.782], [8.175, 8.502, 20.191], [1.484, 3.2, 22.022], [3.98, 8.45, 23.785], [6.858, 2.13, 16.086], [2.891, 6.695, 18.159], [1.557, 8.352, 18.596], [0.019, 10.198, 23.411], [5.97, 8.747, 15.924], [4.273, 3.26, 19.721], [3.975, 1.456, 23.78], [5.436, 5.016, 19.964], [7.852, 1.451, 22.311], [5.351, 1.435, 19.967], [4.016, 6.699, 21.825], [1.561, 1.257, 16.406], [9.23, 8.452, 23.785], [5.646, 3.284, 18.201], [2.909, 8.435, 20.156], [3.972, 4.954, 23.786], [6.414, 4.949, 23.835], [4.009, 3.207, 21.825], [6.942, 4.963, 18.339], [5.269, 6.7, 23.411], [6.91, 8.664, 17.72], [2.603, 4.952, 22.309], [9.529, 3.176, 19.747], [9.409, 6.746, 19.745], [4.355, 6.685, 19.647], [6.735, 3.201, 22.022], [0.021, 6.7, 23.406], [0.246, 3.175, 17.959], [8.017, 10.345, 18.16], [8.062, 1.414, 20.184], [0.303, 6.686, 18.106], [9.261, 3.199, 21.828], [1.579, 4.854, 18.393], [1.558, 1.407, 18.418], [7.851, 4.951, 22.311], [4.262, 10.162, 19.641], [9.264, 10.199, 21.827], [1.165, 4.951, 23.832], [5.492, 6.296, 17.746], [9.381, 10.148, 19.711], [1.164, 1.45, 23.838], [6.421, 8.452, 23.836], [6.738, 10.2, 22.019], [5.264, 3.201, 23.409], [5.458, 10.46, 17.876], [8.537, 8.583, 16.248], [6.74, 6.702, 22.024], [5.272, 10.199, 23.409], [1.488, 10.201, 22.023], [4.014, 10.197, 21.828], [0.18, 8.42, 20.02], [9.264, 6.702, 21.825], [2.831, 3.105, 18.258], [2.607, 8.452, 22.311], [2.6, 1.451, 22.312], [2.834, 1.285, 20.086], [2.867, 4.938, 20.087], [1.49, 6.702, 22.017], [0.122, 4.913, 19.875], [0.015, 3.199, 23.411], [0.091, 1.404, 19.837], [7.856, 8.451, 22.312], [1.171, 8.449, 23.834], [5.43, 8.412, 19.388], [0.312, 10.005, 18.04], [7.434, 7.486, 12.364], [8.876, 3.009, 16.233], [9.077, 6.799, 14.031], [3.478, 7.646, 15.178], [8.148, 3.054, 18.278], [4.046, 9.888, 16.017], [9.593, 1.529, 14.786], [4.715, 3.909, 15.438], [3.972, 5.858, 16.239], [8.114, 4.956, 16.487], [7.537, 8.644, 14.27], [9.51, 6.691, 16.206], [8.031, 6.881, 18.226], [1.796, 7.286, 13.098], [0.187, 10.108, 15.706], [2.891, 9.956, 18.049], [5.957, 7.046, 10.694], [2.017, 4.813, 16.338], [2.615, 2.814, 15.352]]}, "structure_after_r2SCAN": {"cell_angstrom": [10.5, 10.5, 29.0], "elements": "Si O Si O O O O O O Si O O Si O O O Si O O O Si O O O Si O O O O O Si O Si Si Si Si Si Si O O O O O Si Si O O O Si O O Si O Si Si O O Si O Si O O O O Si O O O O O Si O O Hf O O O O O O O O Hf Hf O Hf O O Hf O O O O O O O O O Hf Hf Hf Hf Hf Hf Hf O Hf O O O O O Hf Hf Hf Hf O O O Hf O O O Hf O O O Hf O O O O O Hf Hf O O O O Hf O Hf O O O O Eu O O O Eu O O Eu O Eu Eu O O Eu O Eu O Eu", "tags": "00101001100001000111111100000101000011100011011011010110011001000110111021122122111211212121211222121211122111121121221122221122221212211212122111111111111111111111", "positions_angstrom": [[4.132, 8.754, 5.864], [2.688, 8.373, 5.162], [9.248, 0.306, 13.001], [7.721, 10.191, 6.225], [9.2, 9.28, 13.526], [3.812, 10.216, 6.471], [1.936, 1.716, 5.982], [4.107, 2.692, 10.182], [4.434, 0.783, 15.053], [5.612, 3.394, 6.575], [0.353, 2.418, 8.072], [10.269, 0.332, 6.578], [8.254, 7.881, 8.399], [9.275, 2.888, 10.222], [8.756, 3.938, 7.834], [3.432, 5.638, 8.282], [9.342, 2.672, 8.665], [1.731, 1.754, 10.523], [1.929, 8.812, 11.279], [6.565, 2.381, 10.66], [3.506, 9.003, 10.872], [5.626, 4.856, 10.412], [8.234, 3.098, 12.628], [1.546, 6.5, 10.135], [0.407, 1.832, 6.533], [3.043, 1.366, 8.251], [9.001, 9.326, 8.382], [4.945, 4.82, 6.152], [0.233, 7.231, 5.483], [10.009, 7.589, 11.508], [9.237, 6.753, 5.922], [3.663, 7.911, 9.571], [8.638, 3.799, 6.207], [2.546, 6.866, 8.907], [3.883, 5.871, 6.727], [1.753, 7.31, 6.009], [1.106, 7.42, 11.441], [7.051, 2.048, 12.16], [3.728, 0.022, 10.385], [9.83, 2.774, 5.706], [2.514, 5.866, 5.832], [5.71, 3.415, 8.18], [0.334, 3.326, 12.201], [1.084, 1.863, 11.996], [7.04, 8.724, 6.006], [1.995, 9.136, 14.316], [10.402, 0.723, 11.969], [8.46, 1.379, 8.187], [5.523, 3.384, 9.824], [7.767, 0.578, 12.346], [4.424, 7.41, 6.752], [8.848, 6.614, 12.14], [5.634, 8.903, 5.201], [1.946, 7.514, 14.292], [9.378, 3.673, 11.614], [9.16, 6.843, 7.545], [8.917, 5.226, 5.494], [3.153, 1.449, 9.846], [7.852, 7.344, 9.804], [3.354, 1.25, 6.683], [6.888, 8.104, 7.527], [9.115, 5.219, 11.384], [7.098, 3.296, 5.91], [4.581, 2.198, 6.171], [8.854, 0.055, 7.337], [2.104, 1.762, 13.185], [5.926, 2.11, 13.308], [1.863, 7.658, 7.629], [0.876, 7.28, 15.535], [4.654, 8.454, 11.839], [5.572, 1.942, 14.891], [8.114, 7.74, 5.259], [9.182, 0.769, 23.431], [6.682, 0.852, 18.187], [8.065, 4.299, 19.756], [6.373, 0.766, 23.481], [9.183, 4.271, 23.429], [8.111, 7.843, 19.835], [1.443, 2.517, 21.67], [3.938, 7.767, 23.432], [6.86, 1.459, 15.783], [2.846, 6.063, 17.857], [1.496, 7.686, 18.278], [-0.023, 9.516, 23.058], [5.832, 7.97, 15.801], [4.227, 2.585, 19.385], [3.933, 0.774, 23.427], [5.372, 4.327, 19.662], [7.81, 0.768, 21.958], [5.298, 0.78, 19.651], [3.974, 6.016, 21.472], [1.522, 0.583, 16.164], [9.189, 7.769, 23.432], [5.602, 2.613, 17.892], [2.845, 7.76, 19.832], [3.93, 4.271, 23.433], [6.372, 4.267, 23.482], [3.968, 2.524, 21.472], [6.866, 4.292, 18.048], [5.227, 6.018, 23.058], [6.85, 7.999, 17.533], [2.562, 4.269, 21.956], [9.478, 2.521, 19.415], [9.373, 6.066, 19.419], [4.298, 6.013, 19.336], [6.693, 2.518, 21.668], [-0.02, 6.018, 23.054], [0.203, 2.542, 17.643], [7.965, 9.702, 17.881], [8.016, 0.764, 19.858], [0.258, 6.005, 17.829], [9.219, 2.516, 21.474], [1.528, 4.211, 18.085], [1.509, 0.738, 18.149], [7.81, 4.268, 21.958], [4.219, 9.501, 19.333], [9.222, 9.516, 21.474], [1.123, 4.268, 23.479], [5.446, 5.667, 17.53], [9.339, 9.488, 19.388], [1.123, 0.767, 23.485], [6.379, 7.769, 23.484], [6.696, 9.517, 21.666], [5.222, 2.518, 23.056], [5.424, 9.799, 17.615], [8.455, 8.038, 16.015], [6.698, 6.019, 21.671], [5.23, 9.516, 23.056], [1.446, 9.518, 21.67], [3.973, 9.514, 21.475], [0.113, 7.741, 19.692], [9.223, 6.019, 21.472], [2.778, 2.434, 17.93], [2.565, 7.769, 21.958], [2.559, 0.768, 21.959], [2.793, 0.627, 19.775], [2.821, 4.276, 19.748], [1.449, 6.02, 21.664], [0.071, 4.242, 19.567], [-0.027, 2.516, 23.058], [0.03, 0.76, 19.524], [7.814, 7.768, 21.959], [1.13, 7.766, 23.481], [5.368, 7.759, 19.14], [0.263, 9.365, 17.793], [7.277, 7.092, 12.196], [8.887, 2.475, 15.899], [9.005, 6.468, 13.767], [3.437, 7.092, 14.772], [8.094, 2.411, 17.964], [3.943, 9.279, 15.738], [9.622, 1.029, 14.427], [4.736, 3.307, 15.251], [3.977, 5.324, 15.909], [7.909, 4.36, 16.169], [7.312, 8.23, 14.076], [9.402, 6.091, 15.902], [7.991, 6.214, 17.924], [1.568, 6.785, 12.884], [0.038, 9.523, 15.439], [2.829, 9.302, 17.781], [5.83, 6.981, 10.461], [1.958, 4.252, 16.062], [2.592, 2.225, 15.19]]}, "run_times": ["melt and quench of 2 cells with the learned potential PET-MAD, 64 runs (164 atoms): 2,331 to 5,099 s each on 4 vCPUs (AMD EPYC, Intel Xeon).", "r²SCAN relaxation in VASP, 128 runs (164 atoms): 930 to 4,250 s each on 16 vCPUs (AMD EPYC, Intel Xeon).", "HSE06 single point in VASP, 4 runs (164 atoms): 1,273 to 1,551 s each on 16 vCPUs (AMD EPYC)."]}